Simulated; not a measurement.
{"fragment": "Co(acac)2", "formula": "CoC10H14O4", "covered_by": "Cl*, 8 in the cell, or 5.4 a nm²", "abbreviations": {"acac": "acetylacetonate, C5H7O2"}, "face": "CoSi₂(111)", "about": "Part of a network of reactions for the thermal atomic layer deposition of CoSi2 on itself. The slab was cut from the crystal at rev-vdW-DF2's lattice (a = 5.349 Å), and is 10.7 Å thick, with its lowest 50% of atoms held and Si outermost. In rev-vdW-DF2 it had the lowest surface energy of 18 endings of 9 low-index faces that aren't polar, each in its smallest cell, at chemical potentials midway between those of the film's equilibria with its two neighbouring solids. In rev-vdW-DF2's tests of this slab with Cl, CO and an adatom, a finer k-mesh than the energies' moved an energy of adsorption by up to 0.02 eV (1.6%), a wider cell (where the site was the same) by 0.01 eV (1.2%), and more held layers by 0.09 eV (7.5%), where the percentages are of those energies' mean size.", "method": "Plane-wave PAW DFT in our DFT code. rev-vdW-DF2 made the structures and vibrations, from starts that learned potentials proposed, and r²SCAN+rVV10, optB88-vdW and RPBE are single points on those structures. optB88-vdW is close kin to rev-vdW-DF2, so their agreement shows little. RPBE has no dispersion, so it binds large fragments too weakly, to the slab and to each other. A star marks what is adsorbed. Energies are electronic, with no zero-point energy unless they say so. PET-MAD ran with D3 dispersion. The slab is Co48Si96, with its lowest 72 atoms held, in a cell of 1.49 nm² by 30 Å, with a dipole correction. Its k-mesh is 2×2 shifted for structures and 3×3 shifted for energies, which are extrapolated from a Gaussian smearing of 0.2 eV. Each energy had a search for lower electronic states. rev-vdW-DF2's also tested for a magnet, and the other methods have spin only where it found one. In a bond or a structure the slab's atoms are marked (s) and the layer's (l), and z is from the slab's highest atom under the layer alone. Atoms count as bonded within 1.22 times the sum of their covalent radii plus 0.1 Å, and hollows of different stacking aren't told apart. Wavenumbers are with the slab held still, so by the reduced mass the stretch of a bond to one of its atoms is too low, by up to about half where that atom is much the lighter. The layer is held still too, so the stretch of a heavy atom's bond to one of its light atoms can be several times too low. The layer's copies are spectators, and whatever the equation names is added to them. Every structure has that same count, which stay whole on the slab but are arranged anew, and its energy is taken against the layer alone, as its own search arranged it, which needn't be the lowest way. What is added can squeeze the spectators into the rest of a small cell, which can cost more than on a wide face at this coverage. Only a metal atom that is added, bare or in a complex, may bond to spectators, and not if one of its ligands is their like. Any other bond to one counts as another species, and so as another step. Whether such a layer would form, or last at a process's temperature, isn't tested here.", "the_layer_alone_in_rev-vdW-DF2": {"copies_by_their_bonds": {"Cl to 1 Co and 1 Si": 7, "Cl to 1 Si": 1}}, "known_errors": ["Against 9 binding energies of H, O and small molecules on Ru, Rh and Ir, derived from measurements, the mean absolute error was 0.33 eV (29% of the mean size) in rev-vdW-DF2, 0.49 (43%) in r²SCAN+rVV10, 0.33 (29%) in optB88-vdW and 0.29 (25%) in RPBE. In rev-vdW-DF2, all of them were too strong. RPBE's error is mostly that of NH₃ and two alkanes, which it binds too weakly or not at all. In rev-vdW-DF2, 7 differences between them of over 0.2 eV (0.61 on average) were 25% off, and 100% had the right sign. So rev-vdW-DF2 missed our pass mark (0.2 eV and 25%, with differences under 50% off and 85% right in sign). Trends between faces are barely tested. No measured case had a halogen, a precursor or a large ligand, or was on Mo or a compound.", "In all 26 whole reactions that were checked against tabulated enthalpies (of metal halides, carbonyls and RuO₄), all four methods put the way from the gaseous precursor to the film too far uphill, by a mean 1.6 to 1.9 eV a molecule (47% to 57% of the mean size). Their spread doesn't show this error, and how it's shared among the steps is unknown.", "That check is of clean faces. Among spectators only two values were checked, water's binding among O on Ru and CO's barrier to burning among O on Rh (with 0.44 of a layer, against the measured 0.5), and the mean absolute error was 0.18 eV (20% of the mean size) in rev-vdW-DF2, 0.33 (37%) in r²SCAN+rVV10, 0.18 (21%) in optB88-vdW and 0.27 (30%) in RPBE. These are too few for a pass.", "A lower arrangement may exist. A fragment that is no step's reactant has seldom had such a start.", "Of 161 random states and tops on covered faces, a search twice as long from another seed found one lower by over 0.1 eV for 29 (18%), by 1.12 eV at most, and only a higher one for 25. It found one for 1 of the 2 that had none.", "In 14 random cases with no spin in the narrower cells, VASP's r²SCAN+rVV10 gave the saddles' heights over their two ends within 0.008 eV of this program's on average (1.0% of their mean size), and 0.04 eV at worst."], "search": "The learned potential PET-MAD relaxed 56 starts, and then 48 changes to the lowest. The starts brought the free molecule down onto the layer or into a hole in it, or took its poses from the clean face, so a lower form may lie behind a barrier. Another learned potential relaxed the lowest again. DFT relaxed 6 of the proposed structures. The given state is from one that was taken from the path of a step.", "reaction": "Co(acac)2(g) → Co(acac)2*", "its_energy_eV": {"covered": {"rev-vdW-DF2": -2.49, "r²SCAN+rVV10": -1.85, "optB88-vdW": -2.87, "RPBE": 0.06, "range": "2.93 eV, 161% of their mean size (1.02 eV without RPBE)", "signs": "differ, but only by RPBE's"}, "clean": {"rev-vdW-DF2": -1.98, "r²SCAN+rVV10": -2.17, "optB88-vdW": -1.99, "RPBE": 0.68}}, "rise_from_the_clean_face_eV": {"rev-vdW-DF2": -0.51, "r²SCAN+rVV10": 0.32, "optB88-vdW": -0.88, "RPBE": -0.62, "range": "1.20 eV, 206% of their mean size (1.20 eV without RPBE)", "signs": "differ"}, "entrance": "PET-MAD pressed the molecule through the layer onto the slab and lifted it off in several ways, and DFT relaxed only the highest point of the lowest one or two, with the height of its centre held and springs that keep its bonds from stretching far, which can raise it. A point whose layer then moved by over 0.8 Å is passed over, so the easiest way in may be lower. It lay 3.0 Å from the slab, and at -0.62 eV against the free molecule in rev-vdW-DF2. So no clear barrier over the gas was seen, but the potential may hide one further in.", "in_rev-vdW-DF2": {"bonded": "Co to 2 Co and 4 Si; O to 1 Si (×2)", "bonded_on_the_clean_face": "Co to 1 Si; C to 1 Si (×2); O to 1 Co and 1 Si", "bonds_to_the_slab_Å": {"Co1–Si(s)": [2.31, 2.44, 2.52, 2.61], "Co1–Co(s)": [2.61, 2.76], "O15–Si(s)": [1.78], "O21–Si(s)": [1.72]}, "own_bonds_Å": {"C2–C6": 1.51, "Co1–O7": 1.92, "C6–O7": 1.27, "C6–C8": 1.43, "C8–C10": 1.38, "C10–C11": 1.49, "Co1–O15": 2.07, "C10–O15": 1.33, "C16–C20": 1.49, "C20–O21": 1.33, "C20–C22": 1.38, "C22–C24": 1.43, "C24–C25": 1.5, "Co1–O29": 2.11, "C24–O29": 1.26}, "bader_charge_e": -1.03, "bader_charges_e": {"Co1": 0.47, "C2": 0.01, "C6": 0.81, "O7": -1.09, "C8": -0.01, "C10": 0.61, "C11": 0.01, "O15": -1.31, "C16": 0.03, "C20": 0.64, "O21": -1.35, "C22": -0.03, "C24": 0.81, "C25": -0.0, "O29": -1.13}, "work_function_eV": {"the_layer_alone": 5.09, "with_it": 4.06}, "to_the_nearest_spectators_Å": ["H13–Cl(l) 2.50", "H19–Cl(l) 2.83", "H27–Cl(l) 2.83"], "structure_Å": "Co1 0.00 0.00 0.97; C2 -0.64 -1.68 4.79; H3 0.21 -2.35 4.64; H4 -1.56 -2.28 4.77; H5 -0.58 -1.19 5.77; C6 -0.71 -0.67 3.66; O7 -0.12 -1.02 2.60; C8 -1.47 0.51 3.87; H9 -1.95 0.61 4.85; C10 -1.78 1.49 2.95; C11 -2.75 2.58 3.23; H12 -3.60 2.49 2.54; H13 -2.29 3.56 3.04; H14 -3.12 2.53 4.26; O15 -1.21 1.48 1.75; C16 3.26 4.86 3.43; H17 3.77 5.51 2.70; H18 3.96 4.59 4.24; H19 2.44 5.47 3.85; C20 2.70 3.65 2.77; O21 1.95 3.91 1.70; C22 2.94 2.40 3.27; H23 3.63 2.33 4.11; C24 2.32 1.18 2.84; C25 2.75 -0.11 3.48; H26 2.19 -0.24 4.43; H27 2.51 -0.97 2.84; H28 3.82 -0.09 3.72; O29 1.41 1.22 1.97; Si(s) -0.14 -0.11 -1.63; Co(s) 0.89 -1.96 -0.77; Co(s) 0.79 1.74 -0.80; Si(s) -1.20 -1.89 -0.01; Si(s) -1.36 1.90 0.02; Si(s) 2.02 -0.11 -0.15; Si(s) 1.97 3.67 0.00; Cl(l) -1.27 5.62 2.05; Cl(l) 1.58 7.44 2.00; Cl(l) 2.25 -3.69 2.10"}, "notes": ["Each method takes the free molecule at its own lowest spin, with 1 unpaired electron in rev-vdW-DF2, but 3 in r²SCAN+rVV10. On the surface they all began from rev-vdW-DF2's spin, so one that favours another may bind it too weakly, by up to several tenths of an eV.", "Co(acac)2* is bound differently on the clean face (Co to 1 Si; C to 1 Si (×2); O to 1 Co and 1 Si), so the two faces' values are of unlike states."], "run_times": ["a search for a fragment's layers with the learned potential PET-MAD (168 atoms): 7,749 s on 16 vCPUs (AMD EPYC).", "anneals by molecular dynamics, and relaxations with a learned potential, and not DFT (152 atoms): 114 s on one shared H100.", "relaxations with a learned potential, and not DFT, 2 runs (152 to 181 atoms): 2 s each on one shared H100.", "rev-vdW-DF2 relaxation of a slab in our DFT code, 10 runs (152 to 181 atoms): 108 to 3,317 s each on 16 vCPUs (AMD EPYC, Intel Xeon).", "rev-vdW-DF2 single point on a slab in our DFT code, with a search for lower electronic states, 5 runs (152 atoms): 47 to 1,780 s each on 16 vCPUs (AMD EPYC, Intel Xeon).", "a search for a fragment's poses with the learned potential PET-MAD (173 atoms): 4,195 s on 16 vCPUs (AMD EPYC).", "a search for a fragment's poses among spectators with the learned potential PET-MAD (181 atoms): 2,301 s on 16 vCPUs (AMD EPYC).", "r²SCAN+rVV10 single point on a slab in our DFT code, with a search for lower electronic states, 3 runs (152 to 181 atoms): 612 to 633 s each on 16 vCPUs (Intel Xeon).", "optB88-vdW single point on a slab in our DFT code, with a search for lower electronic states, 3 runs (152 to 181 atoms): 239 to 315 s each on 16 vCPUs (Intel Xeon).", "RPBE single point on a slab in our DFT code, with a search for lower electronic states, 3 runs (152 to 181 atoms): 66 to 242 s each on 16 vCPUs (AMD EPYC, Intel Xeon).", "a run of our DFT code that needed more memory (181 atoms): 1,537 s on 16 vCPUs (Intel Xeon).", "rev-vdW-DF2 single point on a slab in our DFT code, with a search for lower electronic states, 2 runs (181 atoms): 520 to 652 s each on 32 vCPUs (AMD EPYC).", "rev-vdW-DF2 force constants of an adsorbate by finite differences in our DFT code, 5 runs (181 atoms): 889 to 1,955 s each on 16 vCPUs (AMD EPYC, Intel Xeon).", "rev-vdW-DF2 relaxation with a molecule's height held in our DFT code, with the learned potential PET-MAD choosing the steps, 2 runs (181 atoms): 709 to 1,966 s each on 16 vCPUs (AMD EPYC, Intel Xeon).", "r²SCAN+rVV10 single point on a slab in our DFT code, with a search for lower electronic states (181 atoms): 2,836 s on 32 vCPUs (AMD EPYC).", "optB88-vdW single point on a slab in our DFT code, with a search for lower electronic states (181 atoms): 658 s on 32 vCPUs (AMD EPYC).", "RPBE single point on a slab in our DFT code, with a search for lower electronic states (181 atoms): 405 s on 32 vCPUs (AMD EPYC)."]}